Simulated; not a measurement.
{"formula": "Ti3InN", "space_group": "Cmmm", "property": "plasma frequency and Fermi velocity", "method": {"name": "r²SCAN", "program": "The DFT code and BoltzTraP2 26.3.1", "known_error": "In our tests on 28 metals, its plasma frequencies missed the measured ones by 13% in the median and were mostly too high, most of all in the magnets Fe and FeSn, at 1.7 and 2.6 times the measured."}, "notes": ["BoltzTraP2 interpolated the bands from 576 irreducible k-points. The sums over the Fermi surface are at 300 K, without spin–orbit coupling. The plasma frequency is Drude's, unscreened. All electrons are taken to have one mean free path λ, which isn't calculated. Correlations that make electrons heavier are left out.", "These are the figures of the magnetic order that is given, and can change much with that order."], "caution": "The crystal's structure or ground state is in some doubt; see the notes after the results.", "values": {"plasma_frequency_eV": 2.65, "rms_fermi_velocity_1e5_m_per_s": 2.51, "resistivity_times_mean_free_path_1e-16_ohm_m2": 19.2, "lowest_plasma_frequency_eV": 1.97, "highest_plasma_frequency_eV": 3.53, "resistivity_times_mean_free_path_along_best_axis_1e-16_ohm_m2": 11.5, "resistivity_times_mean_free_path_along_worst_axis_1e-16_ohm_m2": 31.6, "spin_polarisation_of_current_percent": 3}, "structure": {"cell": {"a": 8.454, "b": 11.688, "c": 3.09}, "sites": [["Ti", "4i", 0, 0.2788, 0], ["Ti", "8q", 0.2129, 0.139, 0.5], ["In", "2a", 0, 0, 0], ["In", "2c", 0.5, 0, 0.5], ["N", "4e", 0.25, 0.25, 0]], "relaxed_in": "r²SCAN", "starting_structure": "a calculated one from the Alexandria database"}, "ground_state": {"method": "r²SCAN", "program": "dft", "energy_above_hull_meV_per_atom": 37, "magnetic_order": "ferromagnetic", "kind_of_order_is_decided_in_this_method": false}, "notes_on_the_results": {"notes": ["The plasma frequency is 3.53 eV along c, 2.17 along a and 1.97 along b, with a root mean square of 2.65.", "The resistivity times λ is 11.5 × 10⁻¹⁶ Ω m² along c, 26.2 along a and 31.6 along b, with a harmonic mean of 19.2.", "The mean plasma frequency is 1.90 eV for the majority spin and 1.85 eV for the minority spin, which add in squares. In these sums the two spins have 0.35 and 0.30 states per eV and atom, with root-mean-square velocities of 2.44 and 2.59 × 10⁵ m/s. With one relaxation time, the current's spin polarisation is 3%, in favour of the majority spin.", "The remaining notes are on the crystal's structure and ground state.", "The crystal lies 37 meV per atom above another structure of this formula, one from OQMD in space group Cmcm.", "DFT often gives a metal weak moments that the real one lacks, so this one's may not be real."]}, "run_times": {"this_property": ["r²SCAN single point with band energies, 5 runs (10 atoms, 576 k-points, spin-polarised): from 27 s (bands at 90 k-points) to 38 s (bands at 576 k-points) on 16 vCPUs (AMD EPYC), summing to 2.6 min.", "BoltzTraP2, band interpolation and Boltzmann transport, 3 runs (10 atoms, 12 bands): from 6 s (90 irreducible k-points) to 7 s (576 irreducible k-points) on 4 vCPUs (Intel Xeon), summing to 19 s.", "Together these used 43 vCPU-minutes."]}}